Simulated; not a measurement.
{"formula": "La3CoSn3", "space_group": "C2/m", "property": "magnetic ground state among collinear orders", "method": {"name": "r²SCAN", "program": "dft", "known_error": "On metals of V to Ni other than oxides and halides in our tests, it told rightly whether a magnet has a net moment or is an antiferromagnet in 82 of 96, made strong magnets' net moments 14% too large on average, and gave moments to 13 of 22 that have no magnetic order. Its competing phases and elements may have used any of our builds. Put on one zero, their energies agreed within 0.13 meV per atom in nine of ten, but about one magnetic run in fifty ended in another state."}, "notes": ["The moments are spins alone, and a site's is that within a sphere whose radius is about 0.4 of its atom's shortest bond.", "A label such as La1 counts that element's sites, in the structure's order.", "The values with spin–orbit coupling rest on a further run, with no atom moved and the spins started along c. All the others leave it out.", "r²SCAN puts the magnetic metals Cr, Fe and Co too low in energy beside many of their compounds, so one that has been made can seem unstable, most of all where that element is among its competing phases.", "Plain r²SCAN's moments in the antiferromagnetic metals that we tested were about right where the measured ones are large, but 1 to 2 μB too high where those are about 2 μB or less. Plain r²SCAN also gives moments, small or large, to many metals that have no magnetic order."], "caution": "Some of these results are doubtful; see the notes after them.", "values": {"magnetic_order": "antiferromagnetic", "kind_of_order_is_decided_in_this_method": true, "net_moment_μB_per_formula_unit": 0.0, "site_moments_μB": {"La1": [0.07, -0.07], "La2": [0.09, -0.09], "La3": [0.17, -0.17], "Co": [1.83, -1.83]}, "with_spin_orbit": {"sizes_of_spin_moments_μB": {"La": {"from": 0.07, "to": 0.18}, "Co": 1.82}}, "without_it_on_the_same_k_points": {"sizes_of_spin_moments_μB": {"La": {"from": 0.07, "to": 0.18}, "Co": 1.83}}, "list_of_orders": [{"order": "the ground state's order (spins opposed in all of the Co–Co pairs at 3.64 Å, all at 5.99 Å and all at 11.84 Å)", "energy_meV_per_magnetic_atom": -45}, {"order": "spins opposed in half of the Co–Co pairs at 3.64 Å, none at 5.99 Å and all at 11.84 Å", "energy_meV_per_magnetic_atom": -30}, {"order": "spins opposed in none of the Co–Co pairs at 3.64 Å, all at 5.99 Å and all at 11.84 Å", "energy_meV_per_magnetic_atom": -26}, {"order": "spins opposed in half of the Co–Co pairs at 3.64 Å, all at 5.99 Å and none at 11.84 Å", "energy_meV_per_magnetic_atom": -24}, {"order": "parallel spins", "energy_meV_per_magnetic_atom": 0}]}, "structure": {"cell": {"a": 11.865, "b": 4.702, "c": 15.475, "beta": 110.56}, "sites": [["La", "4i", 0.0372, 0, 0.3871], ["La", "4i", 0.0948, 0, 0.9174], ["La", "4i", 0.2486, 0, 0.228], ["Co", "4i", 0.2655, 0, 0.5902], ["Sn", "4i", 0.3525, 0, 0.4514], ["Sn", "4i", 0.3756, 0, 0.9254], ["Sn", "4i", 0.4509, 0, 0.7562]], "relaxed_in": "r²SCAN", "starting_structure": "a guess, made by putting other elements into a known structure and scaling its cell"}, "ground_state": {"method": "r²SCAN", "program": "dft", "energy_above_hull_meV_per_atom": 84}, "notes_on_the_results": {"notes": ["By their coarse meshes of k-points, the list's energies can be several meV off.", "Spins are opposed in all of the Co–Co pairs at 3.57 Å and in none at 4.70 Å. The spins form alternating (001) layers, 2.6 to 11.9 Å apart.", "This is the lowest state found from 21 collinear starts. The list's distances and energies, per Co, are from rougher runs with fewer k-points, on one structure close to the final one. With the two compared states relaxed and with the full k-points, this state lies 37 meV per Co below parallel spins. The list leaves out further states, from −16.2 up.", "By our own fit to the orders' energies, the couplings compete. So a non-collinear order, which this search leaves out, is likely to be lower."]}}